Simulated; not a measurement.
{"formula": "LiAgTcBr6", "space_group": "P-31c", "property": "altermagnetism and spin splitting", "method": {"name": "r²SCAN+rVV10", "program": "dft", "known_error": "Its classing of a given order agreed with a second analysis for all 137 antiferromagnets in our tests, so it is as sure as the calculated order and structure."}, "notes": ["These values belong to the calculated collinear order, which may well not be the real one, and another order would have others.", "The remaining notes are on the crystal's structure and ground state.", "Without a U, the gap in r²SCAN+rVV10 of a compound with moments on an open d shell can be several times too narrow.", "r²SCAN+rVV10 can choose the wrong magnetic order, or give one to a crystal that really has none."], "values": {"is_altermagnet": false, "largest_spin_moment_within_a_sphere_μB": 2.15}, "structure": {"cell": {"a": 6.611, "c": 12.196}, "sites": [["Li", "2c", "1/3", "2/3", 0.25], ["Ag", "2b", 0, 0, 0], ["Tc", "2d", "2/3", "1/3", 0.25], ["Br", "12i", 0.0162, 0.3618, 0.6302]], "relaxed_in": "r²SCAN+rVV10", "starting_structure": "a calculated one from the Alexandria database"}, "ground_state": {"method": "r²SCAN+rVV10", "program": "dft", "energy_above_hull_meV_per_atom": 16, "magnetic_order": "antiferromagnetic"}, "notes_on_the_results": {"notes": ["In the calculated order, spins are opposed in 2/3 of the Tc–Tc pairs at 6.61 Å and in 2/3 at 7.19 Å. The real crystal's pattern can be another.", "It isn't an altermagnet, since a translation takes one spin's atoms to the other's, which makes the two spins' bands the same at every k-point. None of the orders that were searched is one."]}}